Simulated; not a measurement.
{"formula": "V8N", "space_group": "P4_2/mnm", "property": "dilute substitutional solute", "of": {"solute": "Cu"}, "method": {"name": "r²SCAN supercell, relaxed in a fixed cell and corrected for its strain", "program": "dft", "known_error": "In pure non-magnetic metals, plain r²SCAN missed 22 measured heats of solution by 0.13 eV on average and up to 0.5, 32 changes of volume by 0.6 Å³ and up to 3.8, with transition metals' the worst, and 18 bindings with a vacancy by 0.07 eV and up to 0.2, and all three heats at saturation were 0.3 to 0.7 eV too high; no compound was checked."}, "notes": ["One atom of Cu took the place of one of V or N in a supercell of 72 atoms that repeats every 10.5 Å, and the atoms were relaxed in the fixed cell. Each of four unlike sites was calculated.", "An element's sites are numbered in the order in which the structure lists them."], "caution": "Some of these results are doubtful; see the notes after them.", "structure": {"cell": {"a": 8.678, "c": 2.959}, "sites": [["V", "4f", 0.1569, 0.1569, 0], ["V", "4f", 0.3877, 0.3877, 0], ["V", "8i", 0.1149, 0.6268, 0], ["N", "2a", 0, 0, 0]], "relaxed_in": "r²SCAN", "starting_structure": "a calculated one from the Materials Project"}, "values": {"replaces": "V", "site": ["V", "8i", 0.1149, 0.6268, 0], "heat_of_solution_from_its_element_eV": 0.62, "chemical_potential_of_the_replaced_atom_for_that_heat_from_its_element_eV": -0.03, "heat_of_solution_at_saturation_eV": 0.62, "change_of_volume_Å3_per_solute_atom": -1.6}, "ground_state": {"method": "r²SCAN", "program": "dft", "energy_above_hull_meV_per_atom": 0, "magnetic_order": "none"}, "notes_on_the_results": {"notes": ["Its heat of solution on V3 is 0.62 eV, counted from fcc Cu (space group Fm-3m). That is for the growth of the host that favours the solute most, with a chemical potential, counted from the element at 0 K, of −0.03 eV for V, in equilibrium with solid V₂N from the Materials Project. The heat would be 1.11 eV on V1, 2.12 eV on V2 and 3.09 eV on N, in the growth that favours each. So those differences needn't be site preferences. The Cu prefers the site of V3 to that of N by 2.74 eV where the host is grown poorest in V, and the site of V3 to that of N by 2.44 eV where it is poorest in N. None of the compounds of Cu that were calculated would form first in that growth, so the heat at saturation is the same. The higher the heat at saturation, the less dissolves.", "With the Cu on V3, relaxing moves the nearest atoms: 11 V by between 0.04 Å inwards and 0.08 Å outwards. The Cu ends 0.14 Å off the site, and as nearest neighbours has 12 V at 2.54 to 2.94 Å. By the cell's stress and the host's bulk modulus, each atom of Cu would shrink the crystal by 1.6 Å³, or 13% of a mean atom's volume. The Cu has next to no moment.", "On V1 the Cu would change the volume by −1.6 Å³, and has 1 N at 1.95 Å. On V2 it would change the volume by +0.2 Å³, and has 2 N at 2.16 Å. On N it would change the volume by +11.4 Å³, ends 1.04 Å off the site, and has 5 V at 2.12 to 2.55 Å.", "No site between the atoms was calculated. Each cell was relaxed again after the Cu had been pushed 0.3 Å off its place, so that no symmetry could hold it. That lowered the cell's energy by 0.82 eV for the lone Cu on N, and the results above are for that form. A lower form may still have been missed. Zero-point motion and the entropy of vibrations are left out."]}, "run_times": {"this_property": ["Choice of a supercell: 2 s on 16 vCPUs (Intel Xeon).", "r²SCAN single point, 13 runs: from 13 s (18 atoms, 768 k-points) to 8.2 min (72 atoms, 3×3×3 k-mesh, spin-polarised) on 16 vCPUs (AMD EPYC), summing to 40 min.", "r²SCAN relaxation in a fixed cell, 13 runs (72 atoms, 3×3×3 k-mesh): from 35 s (5 steps) to 4.5 min (9 steps) on 16 vCPUs (AMD EPYC), summing to 22 min.", "Together these used 17 vCPU-hours.", "Its runs, timed or not, include those on the perfect crystal, but not any shared ones behind its elements' energies and its competing phases."]}}